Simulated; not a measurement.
{"formula": "Rb2PaF7", "space_group": "C2/c", "property": "infrared spectrum", "method": {"name": "r²SCAN, from the harmonic vibrations at Γ and the Born charges", "program": "dft", "known_error": "In our tests of r²SCAN on 200 measured infrared and Raman lines of 41 crystals, half of the frequencies were within 1.6% and nine in ten within 7%, soft ones worst, but no intensity was compared with a measurement."}, "notes": ["By symmetry, the optical modes are 14Ag + 16Bg, seen in Raman spectra alone; and 13Au + 14Bu, seen in infrared spectra alone.", "Only a few kinds of bond are examined in naming a mode's motion, so it may also stretch others.", "The lines are at their harmonic, transverse frequencies. Stability away from Γ wasn't calculated. Intensities are areas, averaged over directions and for a mole of the formula as it's written. A relative one has the largest as 100, and is null where symmetry forbids the line. Brackets give the direction of the field that is absorbed. Only the main shares of the kinetic energy are given.", "The values leave out spin–orbit coupling.", "The remaining notes are on the crystal's structure and ground state.", "Few compounds of Pa have been made, so a missing competing phase is likelier than usual.", "Where empty 5f levels set the gap, that in r²SCAN can be far narrower than a hybrid functional's, and we haven't tested it against measurement.", "With spin–orbit coupling a gap in r²SCAN is usually too narrow, so it needn't be nearer the real one than the gap without."], "structure": {"cell": {"a": 14.114, "b": 6.972, "c": 8.208, "beta": 124.75}, "sites": [["Rb", "8f", 0.1723, 0.0093, 0.112], ["Pa", "4e", 0, 0.4733, 0.25], ["F", "4e", 0, 0.1563, 0.25], ["F", "8f", 0.073, 0.3712, 0.0798], ["F", "8f", 0.1102, 0.2864, 0.7911], ["F", "8f", 0.1713, 0.3821, 0.4872]], "relaxed_in": "r²SCAN", "starting_structure": "a measured one from the Crystallography Open Database"}, "values": {"infrared_active_lines": 27, "strongest_line_cm-1": 412, "its_intensity_km_per_mol": 628, "total_intensity_km_per_mol": 2580, "highest_polar_longitudinal_frequency_cm-1": 541, "lines": [{"frequency_cm-1": 51, "symmetry": "Bg", "relative_intensity": null, "raman_active": true, "kinetic_energy": "F 61%, Rb 39%"}, {"frequency_cm-1": 54, "symmetry": "Bg", "relative_intensity": null, "raman_active": true, "kinetic_energy": "Pa 46%, Rb 33%, F 21%"}, {"frequency_cm-1": 55, "symmetry": "Bu (⊥ b)", "relative_intensity": 8, "raman_active": false, "kinetic_energy": "F 46%, Rb 45%"}, {"frequency_cm-1": 58, "symmetry": "Ag", "relative_intensity": null, "raman_active": true, "kinetic_energy": "Rb 96%"}, {"frequency_cm-1": 64, "symmetry": "Au (∥ b)", "relative_intensity": 0, "raman_active": false, "kinetic_energy": "Rb 95%"}, {"frequency_cm-1": 68, "symmetry": "Bu (⊥ b)", "relative_intensity": 0, "raman_active": false, "kinetic_energy": "Rb 65%, Pa 28%"}, {"frequency_cm-1": 69, "symmetry": "Ag", "relative_intensity": null, "raman_active": true, "kinetic_energy": "Pa 52%, F 27%, Rb 21%"}, {"frequency_cm-1": 76, "symmetry": "Ag", "relative_intensity": null, "raman_active": true, "kinetic_energy": "Rb 89%"}, {"frequency_cm-1": 78, "symmetry": "Bg", "relative_intensity": null, "raman_active": true, "kinetic_energy": "Rb 82%"}, {"frequency_cm-1": 86, "symmetry": "Au (∥ b)", "relative_intensity": 5, "raman_active": false, "kinetic_energy": "Rb 78%"}, {"frequency_cm-1": 91, "symmetry": "Bg", "relative_intensity": null, "raman_active": true, "kinetic_energy": "F 57%, Rb 26%, Pa 17%"}, {"frequency_cm-1": 93, "symmetry": "Bu (⊥ b)", "relative_intensity": 15, "raman_active": false, "kinetic_energy": "Rb 71%, F 29%"}, {"frequency_cm-1": 93, "symmetry": "Ag", "relative_intensity": null, "raman_active": true, "kinetic_energy": "Rb 87%"}, {"frequency_cm-1": 102, "symmetry": "Bg", "relative_intensity": null, "raman_active": true, "kinetic_energy": "Rb 56%, F 41%"}, {"frequency_cm-1": 103, "symmetry": "Au (∥ b)", "relative_intensity": 2, "raman_active": false, "kinetic_energy": "Rb 59%, F 37%"}, {"frequency_cm-1": 104, "symmetry": "Bu (⊥ b)", "relative_intensity": 26, "raman_active": false, "kinetic_energy": "F 66%, Rb 20%"}, {"frequency_cm-1": 114, "symmetry": "Au (∥ b)", "relative_intensity": 4, "raman_active": false, "kinetic_energy": "F 59%, Rb 34%"}, {"frequency_cm-1": 119, "symmetry": "Bg", "relative_intensity": null, "raman_active": true, "kinetic_energy": "Rb 51%, F 31%, Pa 18%"}, {"frequency_cm-1": 124, "symmetry": "Bu (⊥ b)", "relative_intensity": 20, "raman_active": false, "kinetic_energy": "F 87%"}, {"frequency_cm-1": 134, "symmetry": "Bg", "relative_intensity": null, "raman_active": true, "kinetic_energy": "F 59%, Pa 33%"}, {"frequency_cm-1": 134, "symmetry": "Bu (⊥ b)", "relative_intensity": 14, "raman_active": false, "kinetic_energy": "F 67%, Rb 24%"}, {"frequency_cm-1": 151, "symmetry": "Ag", "relative_intensity": null, "raman_active": true, "kinetic_energy": "F 82%"}, {"frequency_cm-1": 165, "symmetry": "Bg", "relative_intensity": null, "raman_active": true, "kinetic_energy": "F 91%"}, {"frequency_cm-1": 172, "symmetry": "Bu (⊥ b)", "relative_intensity": 12, "raman_active": false, "kinetic_energy": "F 95%"}, {"frequency_cm-1": 175, "symmetry": "Ag", "relative_intensity": null, "raman_active": true, "kinetic_energy": "F 99%"}, {"frequency_cm-1": 180, "symmetry": "Au (∥ b)", "relative_intensity": 0, "raman_active": false, "kinetic_energy": "F 99%"}, {"frequency_cm-1": 185, "symmetry": "Ag", "relative_intensity": null, "raman_active": true, "kinetic_energy": "F 96%"}, {"frequency_cm-1": 190, "symmetry": "Au (∥ b)", "relative_intensity": 3, "raman_active": false, "kinetic_energy": "F 91%"}, {"frequency_cm-1": 195, "symmetry": "Bg", "relative_intensity": null, "raman_active": true, "kinetic_energy": "F 73%, Pa 24%"}, {"frequency_cm-1": 201, "symmetry": "Ag", "relative_intensity": null, "raman_active": true, "kinetic_energy": "F 93%"}, {"frequency_cm-1": 207, "symmetry": "Bu (⊥ b)", "relative_intensity": 12, "raman_active": false, "kinetic_energy": "F 92%"}, {"frequency_cm-1": 233, "symmetry": "Au (∥ b)", "relative_intensity": 7, "raman_active": false, "kinetic_energy": "F 94%", "motion": "stretches Pa–F"}, {"frequency_cm-1": 239, "symmetry": "Bu (⊥ b)", "relative_intensity": 7, "raman_active": false, "kinetic_energy": "F 86%"}, {"frequency_cm-1": 240, "symmetry": "Bg", "relative_intensity": null, "raman_active": true, "kinetic_energy": "F 84%"}, {"frequency_cm-1": 251, "symmetry": "Au (∥ b)", "relative_intensity": 7, "raman_active": false, "kinetic_energy": "F 96%"}, {"frequency_cm-1": 255, "symmetry": "Bg", "relative_intensity": null, "raman_active": true, "kinetic_energy": "F 99%"}, {"frequency_cm-1": 266, "symmetry": "Ag", "relative_intensity": null, "raman_active": true, "kinetic_energy": "F 100%"}, {"frequency_cm-1": 284, "symmetry": "Au (∥ b)", "relative_intensity": 0, "raman_active": false, "kinetic_energy": "F 98%"}, {"frequency_cm-1": 288, "symmetry": "Bu (⊥ b)", "relative_intensity": 2, "raman_active": false, "kinetic_energy": "F 98%"}, {"frequency_cm-1": 295, "symmetry": "Bu (⊥ b)", "relative_intensity": 4, "raman_active": false, "kinetic_energy": "F 99%"}, {"frequency_cm-1": 300, "symmetry": "Bg", "relative_intensity": null, "raman_active": true, "kinetic_energy": "F 98%"}, {"frequency_cm-1": 321, "symmetry": "Ag", "relative_intensity": null, "raman_active": true, "kinetic_energy": "F 98%", "motion": "stretches Pa–F"}, {"frequency_cm-1": 339, "symmetry": "Bg", "relative_intensity": null, "raman_active": true, "kinetic_energy": "F 97%", "motion": "stretches Pa–F"}, {"frequency_cm-1": 346, "symmetry": "Bu (⊥ b)", "relative_intensity": 54, "raman_active": false, "kinetic_energy": "F 97%", "motion": "stretches Pa–F"}, {"frequency_cm-1": 349, "symmetry": "Au (∥ b)", "relative_intensity": 2, "raman_active": false, "kinetic_energy": "F 100%", "motion": "stretches Pa–F"}, {"frequency_cm-1": 363, "symmetry": "Au (∥ b)", "relative_intensity": 24, "raman_active": false, "kinetic_energy": "F 94%", "motion": "stretches Pa–F"}, {"frequency_cm-1": 368, "symmetry": "Ag", "relative_intensity": null, "raman_active": true, "kinetic_energy": "F 98%", "motion": "stretches Pa–F"}, {"frequency_cm-1": 377, "symmetry": "Bg", "relative_intensity": null, "raman_active": true, "kinetic_energy": "F 97%", "motion": "stretches Pa–F"}, {"frequency_cm-1": 379, "symmetry": "Ag", "relative_intensity": null, "raman_active": true, "kinetic_energy": "F 97%", "motion": "stretches Pa–F"}, {"frequency_cm-1": 381, "symmetry": "Bu (⊥ b)", "relative_intensity": 7, "raman_active": false, "kinetic_energy": "F 99%", "motion": "stretches Pa–F"}, {"frequency_cm-1": 391, "symmetry": "Bg", "relative_intensity": null, "raman_active": true, "kinetic_energy": "F 92%", "motion": "stretches Pa–F"}, {"frequency_cm-1": 396, "symmetry": "Au (∥ b)", "relative_intensity": 72, "raman_active": false, "kinetic_energy": "F 88%", "motion": "stretches Pa–F"}, {"frequency_cm-1": 399, "symmetry": "Ag", "relative_intensity": null, "raman_active": true, "kinetic_energy": "F 92%", "motion": "stretches Pa–F"}, {"frequency_cm-1": 412, "symmetry": "Bu (⊥ b)", "relative_intensity": 100, "raman_active": false, "kinetic_energy": "F 83%, Pa 17%", "motion": "stretches Pa–F"}, {"frequency_cm-1": 439, "symmetry": "Bg", "relative_intensity": null, "raman_active": true, "kinetic_energy": "F 87%", "motion": "stretches Pa–F"}, {"frequency_cm-1": 528, "symmetry": "Ag", "relative_intensity": null, "raman_active": true, "kinetic_energy": "F 100%", "motion": "stretches Pa–F"}, {"frequency_cm-1": 541, "symmetry": "Au (∥ b)", "relative_intensity": 0, "raman_active": false, "kinetic_energy": "F 100%", "motion": "stretches Pa–F"}]}, "ground_state": {"method": "r²SCAN", "program": "dft", "energy_above_hull_meV_per_atom": 0, "magnetic_order": "none"}, "notes_on_the_results": {"notes": ["The Born charges, as means over directions and each element's atoms, are 1.31 for Rb, 5.84 for Pa and −1.21 for F. A line's dipole needn't follow from the mean Born charges, since their principal values run from −2.24 to −0.57 for F."]}, "run_times": {"this_property": ["r²SCAN DFPT Γ-point phonons, permittivity and Born charges with their ground state (20 atoms, 30 k-points): 5.9 min on 16 vCPUs (AMD EPYC)."]}}